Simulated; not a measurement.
{"formula": "C6H10Br2Cl2CuN8", "space_group": "P2_1/c", "property": "refractive index and optical absorption", "method": {"name": "r²SCAN+rVV10 by independent particles, moved to HSE06's gap, without excitons, local fields, phonons or spin–orbit coupling", "program": "dft", "known_error": "We have no test on magnets, and in our tests on 54 other crystals with direct gaps over 1.2 eV, it missed the refractive index measured below the gap by 3% on average."}, "notes": ["In a magnet one shift for all transitions is crude, and those within an ion's own shell, which colour many such crystals, are missing. Local fields would lower the index and the absorption most for light polarised perpendicular to its layers. In our tests on four layered semiconductors, that index less the one within the layers was 0.2 to 0.6 too high, so a large birefringence may be half the real one, and a small one many times too small or of the wrong sign.", "The onsets share the error of HSE06's gap. In our tests on 44 magnetic insulators of 3d metals, HSE06 missed the measured gap, mostly an edge of absorption, by 0.7 eV on average, and was usually too wide.", "Coordinates of k are in the reciprocal axes of the conventional cell.", "The remaining notes are on the crystal's structure and ground state.", "Without a U, the gap in r²SCAN+rVV10 of a compound with moments on an open d shell can be several times too narrow.", "r²SCAN+rVV10 can choose the wrong magnetic order, or give one to a crystal that really has none."], "caution": "The crystal's structure or ground state is in some doubt; see the notes after the results.", "values": {"refractive_index_at_long_wavelengths": 1.81, "electronic_permittivity": 3.26, "refractive_index_at_589_nm": 1.88, "refractive_index_at_589_nm_by_polarisation": {"at 34° from a": 1.81, "at 36° from c": 1.9, "along b": 1.93}, "birefringence_at_long_wavelengths": 0.11, "birefringence_at_589_nm": 0.123, "abbe_number": null, "onset_of_direct_absorption_at_1_per_μm_eV": 2.84, "onset_above_band_gap_eV": 0.36, "onset_of_direct_absorption_at_10_per_μm_eV": 2.84, "direct_absorption_at_589_nm_per_μm": 0, "efficiency_of_an_ideal_solar_cell_0.5_μm_thick_by_direct_absorption_percent": 5.4}, "structure": {"cell": {"a": 13.02, "b": 6.895, "c": 7.462, "beta": 92.05}, "sites": [["Cu", "2a", 0, 0, 0], ["C", "4e", 0.1481, 0.1738, 0.5217], ["C", "4e", 0.3086, 0.5313, 0.0265], ["C", "4e", 0.3676, 0.5767, 0.86], ["N", "4e", 0.1299, 0.1411, 0.9882], ["N", "4e", 0.2198, 0.0589, 0.9433], ["N", "4e", 0.2478, 0.1441, 0.4982], ["N", "4e", 0.2912, 0.1875, 0.9488], ["H", "4e", 0.0942, 0.065, 0.5629], ["H", "4e", 0.2547, 0.6468, 0.0567], ["H", "4e", 0.3167, 0.6261, 0.7505], ["H", "4e", 0.361, 0.5066, 0.1418], ["H", "4e", 0.4127, 0.047, 0.318], ["Br", "4e", 0.078, 0.7077, 0.7383], ["Cl", "4e", 0.4565, 0.7324, 0.4149]], "relaxed_in": "r²SCAN+rVV10", "starting_structure": "a measured one from the Crystallography Open Database"}, "ground_state": {"method": "r²SCAN+rVV10", "program": "dft", "energy_above_hull_meV_per_atom": 336, "magnetic_order": "ferromagnetic", "kind_of_order_is_decided_in_this_method": false}, "notes_on_the_results": {"notes": ["Every transition is moved up by 1.36 eV, which makes the least direct gap 2.84 eV, as in HSE06. The band gap in HSE06 is 2.48 eV, and without a phonon or the flip of a spin nothing is absorbed between the two.", "The transition across r²SCAN+rVV10's least direct gap, at a point near k = (0.33, 0.25, −0.13), is weak: its Kane energy 2|p|²/m is 0.35 eV, as a mean over polarisations. No transition at that point up to 3.0 eV higher has a mean Kane energy of 1 eV. But absorption is strong just above that gap, so the transition across the least direct gap doesn't describe the edge.", "Some polarisation reaches 1 per μm at 2.84 eV, and at 4.93 eV all of them do, a spread of 2.09 eV. The first polarisation lies nearly perpendicular to the ab plane and the last at 35° from c, 45° apart. In between, the strongest absorption falls back to 0.94 per μm, at 3.64 eV.", "Up to 10 eV, the mean ε₂, smoothed by 0.1 eV, has 6 peaks, of which the lowest in energy and the most prominent are 1.6 at 2.9 eV, 1.6 at 3.9 eV, 1.5 at 6.1 eV and 3.3 at 8.0 eV.", "The mean index rises by 0.1146 from 656 to 486 nm, for an Abbe number of 7.7, which doesn't count, since with the flip of a spin the crystal could absorb some of that light across its band gap.", "Sunlight (AM1.5G) offers 6.5 mA/cm² above the band gap of 2.48 eV, of which a film 500 nm thick on a mirror, with no reflection at its front, absorbs 2.7 by direct transitions. With only the radiative loss of a perfect absorber with that gap, a film's efficiency would be 5.4%.", "The remaining notes are on the crystal's structure and ground state.", "The magnetic order is undecided, since the lowest states are too close to rank with confidence."]}, "run_times": {"this_property": ["HSE06 single point with band energies (58 atoms, 12 k-points, bands at 8 k-points, spin-polarised): 99 s on 32 vCPUs (Intel Xeon).", "r²SCAN+rVV10 single point with independent-particle optics (58 atoms, 60 k-points, 30-point k-mesh for the optics, 275 bands, k·p interpolation between the k-points, spin-polarised): 95 s on 16 vCPUs (AMD EPYC).", "r²SCAN+rVV10 single point with independent-particle optics (58 atoms, 60 k-points, 1 k-point for the optics, 71 empty bands, spin-polarised): 93 s on 16 vCPUs (AMD EPYC).", "Together these used 1.7 vCPU-hours."]}}